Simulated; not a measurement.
{"material": "AlN with Cr on 33.3% of the cation sites, stress-free", "wanted": "its permittivity, stiffness and piezoelectric constants", "series": ["AlN with 16 X on cation sites, in a cell of 48 formula units, stress-free: the element X changes", "AlN with n Cr on cation sites, in a cell of 48 formula units, stress-free: the number n changes"], "method": "Plane-wave PAW DFT in our DFT code, at 0 K, in a neutral periodic cell of 48 formula units, Al32Cr16N48, with a smooth cutoff centred at 570 eV (510 in HSE06). Structures were searched with the learned potential PET-MAD, and relaxed on the forces of r²SCAN+rVV10. The cations are in one fixed quasi-random arrangement. The cell's a and c are relaxed, and it keeps its hexagonal shape. The moments of Cr start high and parallel, and there is no Hubbard U. Values in r²SCAN, PBEsol, LDA and HSE06 are each relaxed again in that functional, on its own lattice. Gaps are between the last filled and the first empty level on four k-points that include Γ, after a search for lower electronic states. Optical permittivities and Born charges are by perturbation theory, on k-points that our DFT code refines. The ions' harmonic response, the stiffness and the Berry phases are by finite differences on the k-point (¼, ¼, ¼), and in HSE06 on those four points.", "definitions": "Permittivities are relative and at fixed strain, stiffnesses are at fixed field, and piezoelectric constants are the proper ones. All are those of one domain, with no part from moving walls, hopping defects or a change of phase. Axis 3 is c, from a cation to the anion that it bonds along c, and the tensors are averaged about it. d33f = e33/C33 and e31f = e31 − e33·C13/C33 are a clamped film's, kt² = e33²/(e33² + ε₀·ε33·C33), and the sound speed is the longitudinal one at open circuit. The effective polar frequency is that at which one vibration with all the Born charges' strength would give the ions' part of the permittivity. The shifts are means along axis 3, for a field or a strain along it, and linearity is tested only there. Coordinations are Hoppe's effective ones.", "known_errors": ["Mean errors of r²SCAN+rVV10 against measurements at room temperature, with marks that were set beforehand: undoped wurtzites' stiffness, 5% on 15 values (mark 10%); undoped wurtzites' piezoelectric constants, 17% on 6 values (mark 20%); undoped wurtzites' static permittivity, 8% on 5 values (mark 15%); AlScN's stiffness, 5% on 14 values (mark 10%) and 8% on 6 changes with doping (mark 50%); AlScN's piezoelectric constants e, 10% on 11 values (mark 20%) and 22% on 2 changes with doping (mark 50%); AlScN's piezoelectric constants d, 13% on 7 values (mark 30%); d33 in wurtzite alloys other than AlScN, 57% on 4 values (mark 30%), which misses; their gain in d33, 37% on 6 changes with doping (mark 50%); AlN alloys' coupling, 36% on 7 values (mark 30%) and 65% on 2 changes with doping (mark 50%), which misses; AlN alloys' sound speed, 6% on 5 values (mark 7%) and 20% on 3 changes with doping (mark 50%); AlN alloys' static permittivity, 19% on 8 values (mark 20%); wurtzites' optical permittivity, 12% on 11 values (mark 10%) and 37% on 5 changes with doping (mark 50%), which misses.", "For AlN and its alloys alone, the sizes were off by these amounts: static permittivity −35 to +15% (9 values); constants e −13 to +24% (14 values); constants d −22 to +28% (9 values); coupling −4 to +94% (7 values); stiffness −16 to +14% (19 values); optical permittivity −6 to −3% (3 values).", "Most alloys' measured values are films' or resonators', and laboratories differ by up to about half, so that error may not all be the method's. Strained films, GaN's piezoelectric constants and hosts other than AlN, GaN and ZnO weren't checked against measurements.", "Against denser k-meshes, in three alloys, the semilocal permittivities, stiffnesses and e33 moved by 0.2% at most, and the shears' e by under 2%.", "In 8 polar cells VASP, along our DFT code's patterns of shifts, differed on average by 12.6% in the ions' part of ε33, 1.2% in e33 and 0.3% in C33.", "In 12 nitride alloys, the standard deviation between two or three quasi-random arrangements was 0 to 8% in e33, 1 to 12% in d33f and 0 to 5% in ε33."], "doubts": ["Some of these results are doubtful; see the notes after them."], "phases": {"wurtzite": {"static_permittivity_33": {"HSE06": 12.45}, "static_permittivity_11": {"HSE06": 21.52}, "optical_permittivity_33": {"HSE06": 6.39}, "optical_permittivity_11": {"HSE06": 8.62}, "gap_eV": {"r²SCAN+rVV10": 0.06, "r²SCAN": 0.06, "PBEsol": 0.0, "LDA": 0.02, "HSE06": 1.14}, "lattice_constants_A": {"r²SCAN+rVV10": [3.176, 4.884], "r²SCAN": [3.18, 4.898], "PBEsol": [3.146, 4.984], "LDA": [3.113, 4.916], "HSE06": [3.194, 4.835]}, "no_value": {"r²SCAN+rVV10": "Its gap is under 0.3 eV, so no response was calculated.", "r²SCAN": "Its gap is under 0.3 eV, so no response was calculated.", "PBEsol": "Its gap is under 0.3 eV, so no response was calculated.", "LDA": "Its gap is under 0.3 eV, so no response was calculated.", "HSE06": "It's unstable against some strain, so nothing that rests on its stiffness is given."}, "what_explains_them_in_r²SCAN+rVV10": {"c_over_a": 1.538, "mean_u": 0.393, "least_and_most_buckling_of_a_column_A": [0.44, 0.56], "volume_per_cation_site_A3": 21.34, "density_g_per_cm3": 3.839, "by_element": {"Al": {"coordination": 4.0, "bond_A": 1.887, "bader_charge_e": 2.5}, "Cr": {"coordination": 4.0, "bond_A": 1.958, "bader_charge_e": 1.55}, "N": {"coordination": 3.9, "bond_A": 1.907, "bader_charge_e": -2.18}}, "largest_shear_stress_that_the_held_shape_leaves_GPa": 1.2, "moment_muB": 48.0}}}, "changes": {"from": "AlN, stress-free", "the wurtzite phase's static permittivity along c": {"HSE06": 3.3, "methods_agree_on_the_sign": "only one method"}}, "r²SCAN+rVV10_structure_of_the_wurtzite_phase": {"cell_A": [[9.529, 0.0, 0.0], [0.0, 11.003, 0.0], [0.0, 0.0, 9.768]], "fractional_positions": {"Al": "0.0007 0.0052 0.0054; 0.1607 0.2499 0.0045; 0.9997 0.1657 0.2554; 0.9952 0.0021 0.5037; 0.1609 0.2495 0.5004; 0.9971 0.1674 0.7519; 0.1586 0.4144 0.7548; 0.9988 0.6746 0.2584; 0.1645 0.9221 0.2501; 0.9943 0.4998 0.5026; 0.9986 0.6673 0.7435; 0.1641 0.9194 0.7510; 0.3332 0.1675 0.2550; 0.5009 0.4076 0.2604; 0.5033 0.2463 0.5042; 0.3345 0.4945 0.0030; 0.5021 0.7470 0.0041; 0.5034 0.9198 0.2538; 0.5136 0.7527 0.5010; 0.5042 0.9144 0.7472; 0.8370 0.2482 0.0065; 0.6672 0.1658 0.2507; 0.6710 0.0011 0.5038; 0.8327 0.2507 0.4991; 0.6753 0.1645 0.7516; 0.8311 0.4142 0.7539; 0.6617 0.4933 0.9997; 0.8341 0.9204 0.2521; 0.6691 0.5003 0.5011; 0.8331 0.7516 0.5026; 0.6688 0.6648 0.7559; 0.8360 0.9173 0.7521", "Cr": "0.1611 0.4199 0.2433; 0.9967 0.5080 0.9972; 0.1688 0.7512 0.0000; 0.1782 0.7507 0.4960; 0.3386 0.0035 0.9930; 0.4989 0.2425 0.9899; 0.3309 0.9931 0.4978; 0.3314 0.1707 0.7427; 0.4934 0.4175 0.7376; 0.3353 0.6639 0.2463; 0.3228 0.5047 0.4937; 0.3333 0.6644 0.7476; 0.6655 0.9990 0.9941; 0.8357 0.4198 0.2419; 0.8364 0.7495 0.9982; 0.6672 0.6623 0.2415", "N": "0.9990 0.0025 0.1965; 0.1659 0.2422 0.1963; 0.9964 0.1655 0.4470; 0.1509 0.4119 0.4418; 0.9986 0.0017 0.6972; 0.1524 0.2544 0.6931; 0.9990 0.1684 0.9453; 0.1693 0.4136 0.9493; 0.9979 0.5138 0.1936; 0.1609 0.7575 0.2001; 0.9933 0.6646 0.4499; 0.1533 0.9212 0.4440; 0.9959 0.5001 0.7008; 0.1611 0.7539 0.6980; 0.0035 0.6720 0.9414; 0.1630 0.9228 0.9463; 0.3351 0.0012 0.2009; 0.5003 0.2455 0.1953; 0.3324 0.1737 0.4510; 0.5065 0.4115 0.4545; 0.3351 0.9925 0.7007; 0.5125 0.2428 0.6995; 0.3225 0.1709 0.9404; 0.4969 0.4158 0.9394; 0.3419 0.4891 0.1983; 0.5033 0.7587 0.1958; 0.3516 0.6726 0.4436; 0.5159 0.9153 0.4462; 0.3199 0.4985 0.6907; 0.5115 0.7505 0.6949; 0.3397 0.6615 0.9533; 0.5037 0.9087 0.9434; 0.6682 0.0010 0.1931; 0.8345 0.2430 0.1977; 0.6680 0.1650 0.4455; 0.8316 0.4157 0.4446; 0.6705 0.9995 0.6996; 0.8337 0.2505 0.6941; 0.6779 0.1649 0.9458; 0.8263 0.4104 0.9493; 0.6582 0.4903 0.1950; 0.8380 0.7568 0.1960; 0.6722 0.6649 0.4436; 0.8334 0.9172 0.4468; 0.6752 0.5036 0.6954; 0.8327 0.7517 0.7004; 0.6616 0.6594 0.9515; 0.8383 0.9229 0.9464"}}, "notes_on_the_results": {"doubts": ["In HSE06 the wurtzite cell would deform if it were wholly free, so its permittivity is only that of a held cell."]}, "run_times": ["one phase's search with PET-MAD, and its r²SCAN+rVV10 relaxations in our DFT code (96 atoms): 1,381 s on 4 vCPUs (AMD EPYC).", "one phase's search with PET-MAD, and its r²SCAN+rVV10 relaxations in our DFT code (96 atoms): 938 s on 8 vCPUs (AMD EPYC).", "r²SCAN+rVV10 relaxations and responses to fields and strains, for 1 phase, in our DFT code (96 atoms): 18 s on one H100.", "the phases relaxed again in r²SCAN, in our DFT code, with steps from PET-MAD (96 atoms): 111 s on 4 vCPUs (AMD EPYC).", "r²SCAN relaxations and responses to fields and strains, for 1 phase, in our DFT code (96 atoms): 20 s on one H200.", "the phases relaxed again in PBEsol, in our DFT code, with steps from PET-MAD (96 atoms): 234 s on 4 vCPUs (AMD EPYC).", "PBEsol relaxations and responses to fields and strains, for 1 phase, in our DFT code (96 atoms): 19 s on one H100.", "the phases relaxed again in LDA, in our DFT code, with steps from PET-MAD (96 atoms): 348 s on 4 vCPUs (AMD EPYC).", "LDA relaxations and responses to fields and strains, for 1 phase, in our DFT code (96 atoms): 12 s on one H200.", "HSE06 relaxations and responses to fields and strains, for 1 phase, in our DFT code (96 atoms): 968 s on one H200."]}